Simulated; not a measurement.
{"formula": "KHfS2F", "space_group": "P2_1/m", "property": "point defect", "of": {"defect": "Al on Hf's site"}, "method": {"name": "HSE06 supercell at one k-point, with the atoms held where r²SCAN left them after a search in PBEsol, and corrected for its size", "program": "VASP 6.6.1, with our DFT code for the band gap and the permittivities, and pydefect 0.10.1 for the correction", "known_error": "Only two deep acceptors' levels were checked, which were 0.06 and 0.13 eV deeper than measured; it binds localised holes less deeply than our study in r²SCAN, by up to 2 eV in the widest gaps."}, "notes": ["Charges from +3 to −1 were calculated, in a supercell of 50 atoms whose images lie 10.3 Å apart. There, at one mean-value k-point, away from Γ, VASP relaxed 19 defect structures with PBEsol, and then, with r²SCAN, the best at each charge that the defect held. A relaxation stops, often at its first step in the second functional, once it is predicted to gain under 4 meV more in the first or 8 meV in the second, and that gain is counted. One that runs out of steps may have up to 50 meV left. The size correction (after Kumagai and Oba) uses a static permittivity of 6 to 27 by axis.", "This Al has no valence electron left to give once the defect's charge is −1, so at +1 and +3 the further holes are on the host's atoms. Only the nearest neighbours are listed, so longer bonds may be left out.", "The remaining notes are on the crystal's structure and ground state.", "The gap in r²SCAN is typically 20 to 30% too narrow, by our tests."], "caution": "Some of these results are doubtful; see the notes after them.", "values": {"host_band_gap_eV": 2.75, "stable_charges": [3, 1, -1], "transition_levels": [{"charges": "+3/+1", "above_valence_band_eV": 0.72, "below_conduction_band_eV": 2.03}, {"charges": "+1/-1", "above_valence_band_eV": 0.97, "below_conduction_band_eV": 1.78}]}, "structure": {"cell": {"a": 7.565, "b": 3.702, "c": 8.61, "beta": 107.87}, "sites": [["K", "2e", 0.203, 0.25, 0.3039], ["Hf", "2e", 0.3259, 0.25, 0.8231], ["S", "2e", 0.657, 0.25, 0.3662], ["S", "2e", 0.6822, 0.25, 0.9657], ["F", "2e", 0.0506, 0.25, 0.7591]], "relaxed_in": "r²SCAN", "starting_structure": "a guess, made by putting other elements into another crystal's structure, and relaxing or resizing it with learned potentials"}, "ground_state": {"method": "r²SCAN", "program": "our DFT code", "energy_above_hull_meV_per_atom": 0, "magnetic_order": "none"}, "notes_on_the_results": {"notes": ["VASP then ran HSE06 on five of the defect's structures and on the perfect cell, with the atoms held. Those are the states that were stable in r²SCAN or might become so, and the hybrid hasn't tested any other charge. The valence-band top is the perfect cell's highest level, moved by r²SCAN's step from its k-point to the true top, and the gap of 2.7 eV is HSE06's by our DFT code. These values leave out spin–orbit coupling, which hardly changes the ground state's gap.", "As the Fermi level rises through the gap, the defect's charge goes from +3 to +1, then −1. (+3/+1) lies 0.72 eV above the valence-band top and 2.03 eV below the conduction-band bottom. It takes more than one electron at once (negative U), and there the charge +2 lies 0.15 eV higher. (+1/−1) lies 0.97 eV above the valence-band top and 1.78 eV below the conduction-band bottom. It takes more than one electron at once (negative U), and there the charge 0 lies 0.53 eV higher.", "Counting from the valence-band top, the study from r²SCAN's energies, in the same gap, has (+3/+1) at 0.67 eV; (+1/0) unsettled at 0.72 eV; (0/−1) at 0.97 eV. That study's energy at a charge of 0 isn't plain r²SCAN's, whose self-interaction tends to spread a carrier. The trapped hole's energy is taken from its orbital, as calculated in the same structure without that carrier.", "At a charge of −1, it has 1 F at 1.77 Å and 5 S at 2.44 to 2.58 Å, where Hf had 1 F at 1.98 Å and 5 S at 2.50 to 2.61 Å. At a charge of +1, it has 1 F at 1.90 Å and 3 S at 2.21 to 2.24 Å, where Hf had 1 F at 1.98 Å and 5 S at 2.50 to 2.61 Å (of which 2 S are now 3.07 to 3.17 Å away), and lies 0.4 Å off the site, and one S atom has moved 3.5 Å off its site, and two S have formed a bond of 2.07 Å. At a charge of +3, it has 1 F at 1.78 Å and 3 S at 2.17 to 2.31 Å, where Hf had 1 F at 1.98 Å and 5 S at 2.50 to 2.61 Å (of which 2 S are now 3.20 to 3.24 Å away), and lies 0.9 Å off the site, and one S atom has moved 3.5 Å off its site, and two S have formed a bond of 2.08 Å.", "With self-interaction taken out, the study in r²SCAN traps a hole 0.97 eV from the valence-band top, at a charge of 0. Methods can differ by half an eV or more on such a carrier, even on one structure.", "HSE06 often makes so wide a gap too narrow, by a few tenths of an eV or, in the widest, by over 2 eV, so levels may lie further from one edge or both than is given, and one just inside the true gap may be missed."]}, "run_times": {"this_property": ["Our DFT code, r²SCAN single point (10 atoms, 36 k-points): 15 s on 4 vCPUs (Intel Xeon).", "Our DFT code, HSE06 single point with band energies (10 atoms, 48 k-points, bands at 2 k-points): 1.9 min on 16 vCPUs (Intel Xeon).", "Our DFT code, r²SCAN single point with band energies (10 atoms, 80 k-points, bands at 4 k-points): 20 s on 4 vCPUs (Intel Xeon).", "Our DFT code, r²SCAN DFPT Γ-point phonons, permittivity and Born charges with their ground state (10 atoms, 72 k-points, further k-points of its own for the field's response): 42 s on 16 vCPUs (AMD EPYC).", "pydefect, finite-size charge corrections, 32 runs: 2 to 3 s each on 4 vCPUs, summing to 68 s.", "Its runs, timed or not, include those on the perfect crystal, and the semilocal search for the defect's structures."]}}